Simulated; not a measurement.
{"film": "amorphous HfO₂", "guest": "Pd", "method": "Plane-wave PAW DFT in our DFT code, at Γ, in fixed periodic cells with one added atom of the guest. Many starts were proposed by a learned potential, and r²SCAN found every structure here, with a cutoff of 330 eV, coarse grids and a held total spin. Energies are single points at those structures, with a free spin and the program's search for lower electronic states, in r²SCAN, r²SCAN+rVV10 and PBEsol at 570 eV, and in HSE06 and DD-PBE0 at 510 eV. (The cutoffs are smooth, and the program's warnings quote their upper ends, 10% higher.) Another method may prefer another site, spin or path than r²SCAN's. DD-PBE0 is PBE0 with 1/ε∞ of exact exchange, here 0.23. A full shell with a wide gap was tested for a magnetic state only in r²SCAN. There is no spin–orbit coupling, and no thermal or zero-point term. A cell's highest filled and lowest empty Kohn–Sham levels are given where they lie at the guest, shifted for its images, which can put them outside the gap.", "cells": "The film is modelled by 6 periodic cells, with no surface, which were chosen from 12 for a low energy and a wide gap. First the learned potential PET-MAD-S 1.6 quenched them from the melt at a median rate of about 70 K/ps, with springs to keep hot anions from pairing. r²SCAN, in an earlier build of our DFT code, then aged each by keeping whichever of over 100 local disturbances lowered it, and r²SCAN+rVV10 relaxed it to zero stress. This record uses 4 of them.", "check_against_measurements": "We found no measured energy of solution or charge level to check these against. Ten ions' bonds in silica, two silicate glasses and As₂Se₃ were a mean of 3.7% from those in X-ray absorption, and mostly too long, which missed our mark of 3%. The measured ions have compensating charges nearby, which these lack, and six are in a glass of another composition.", "known_errors": "Cells scatter by a median 0.14 eV, and in 10 trials another seed's first search moved the stablest energy by a mean of 0.15 eV (each about 6% of a typical one), and at worst by 0.65 eV. In cells four times as large, 9 energies at charge +1 moved by a mean of 0.02 eV (about 1%), 16 at +2 by 0.10 eV (2%), and 10 at higher charges by 0.25 eV (5%), and at worst by 0.53 eV. About a tenth of charged sites have a potential that is centred away from the guest, and can be further off. VASP's r²SCAN, at the same structures, differed from 21 energies of solution by a mean of 0.04 eV (1.5%). A search twice as hard found a site over 0.1 eV lower for 16 of 81 charges, and ended that much higher for 3. Real films have rarer and deeper sites, and other defects, than a few small cells do, and their density may differ.", "film_alone": {"atoms_in_a_cell": {"Hf": 36, "O": 72}, "density_g_per_cm3": 9.71, "r²SCAN_permittivity_at_Γ_as_a_median_of_three_cells": {"static": 19.0, "optical": 4.43}, "gap_at_Γ_eV": {"r²SCAN": 4.46, "r²SCAN+rVV10": 4.43, "PBEsol": 3.91, "HSE06": 5.57, "DD-PBE0": 6.14}}, "definitions": "An energy of solution is that of moving one atom from its own crystal (fcc Pd, relaxed in each semilocal method on a dense mesh), or from the vacuum, to the lowest site found in a cell. Any electrons go to or from the middle of that method's gap. A real contact sets another Fermi level, and each eV higher adds the charge × 1 eV, so a negative energy needn't mean that the metal dissolves. A charge is the whole cell's, and needn't be the guest's oxidation state. Its images are corrected by Kumagai and Oba's scheme. Charges from −1 to +2 were tried. A learned potential relaxed over 100 starts in a cell, in its voids and its bonds, and at each charge r²SCAN relaxed the lowest few and some others. In cell 1 r²SCAN also started from low sites found there for Ru and Cr. In cell 2 r²SCAN also started from low sites found there for V, Sn and Os. In cell 3 r²SCAN also started from low sites found there for Au, In and Zr. In cell 4 r²SCAN also started from low sites found there for In, Ti and Mg. The guest replaces no atom, so a slow reaction with the film could end lower. A charge has values only if r²SCAN leaves no loose electron, hole or spin in the film in at least half of the cells, though the film's own bonds may take up or give a pair of electrons. A level under 0 or over the gap lies in a band. Two of the film's atoms count as bonded up to 0.33 Å over their covalent radii's sum, unless both are Si, Ge, B or P and they share two or more N, O or C neighbours. A bond is listed as broken or made only if their distance also changes by over 0.5 Å, and a metal's contacts with metals, Si or Ge aren't listed.", "stablest_charge_at_mid-gap": {"r²SCAN": "0", "r²SCAN+rVV10": "0", "PBEsol": "0", "HSE06": "+1", "DD-PBE0": "0"}, "its_mean_energy_of_solution_eV": {"from_its_crystal": {"r²SCAN": 1.49, "r²SCAN+rVV10": 1.32, "PBEsol": 1.49}, "from_the_free_atom": {"r²SCAN": -2.6, "r²SCAN+rVV10": -3.12, "PBEsol": -2.95, "HSE06": -1.55, "DD-PBE0": -1.58}}, "references'_moments_μB": {"an_atom_of_its_crystal": {"r²SCAN": 0.4, "r²SCAN+rVV10": 0.4, "PBEsol": 0.2}}, "mean_charge_levels_over_the_valence_edge_eV": {"r²SCAN": {"+2/+1": 1.65, "+1/0": 1.92, "0/−1": 3.74}, "r²SCAN+rVV10": {"+2/+1": 1.65, "+1/0": 1.92, "0/−1": 3.71}, "PBEsol": {"+2/0": 1.61, "0/−1": 3.33}, "HSE06": {"+2/+1": 2.37, "+1/0": 2.8, "0/−1": 4.55}, "DD-PBE0": {"+2/+1": 2.64, "+1/0": 3.06, "0/−1": 4.82}}, "methods_agree_on": {"the_stablest_charge": false, "the_sign_from_its_crystal": true, "the_sign_from_the_free_atom": true}, "by_charge": {"−1": {"mean_from_its_crystal_eV": {"r²SCAN": 3.0, "r²SCAN+rVV10": 2.81, "PBEsol": 2.86}, "mean_from_the_free_atom_eV": {"r²SCAN": -1.09, "r²SCAN+rVV10": -1.63, "PBEsol": -1.58, "HSE06": 0.22, "DD-PBE0": 0.16}, "r²SCAN_lowest_sites": {"cell 1": {"from_its_crystal_eV": 3.97, "charge_correction_in_that_eV": 0.11, "film's_bonds_changed": "none", "neighbours_Å": "O 2.15, O 2.30, Hf 2.74, Hf 2.79", "guest's_Bader_charge_e": -0.35, "cell's_moment_μB": 1.0, "guest's_Hirshfeld_moment_μB": 0.24, "highest_filled_level": {"over_the_film's_valence_edge_eV": 3.38, "share_on_the_guest": 0.31}, "lowest_empty_level": {"over_the_film's_valence_edge_eV": 4.1, "share_on_the_guest": 0.27}, "atoms_within_3.6_Å_of_the_guest_xyz": "O 0.14 -2.15 0.00; O 0.84 1.38 1.63; Hf 0.71 2.63 -0.31; O 1.86 -1.37 1.54; O -1.31 2.42 0.45; Hf -2.04 1.44 -1.25; O -0.21 1.86 -2.11; Hf 1.95 -1.94 -0.87; O 0.70 -1.50 -2.51; Hf -0.01 -2.16 2.12; O 3.09 -0.38 -0.28; O -3.16 0.23 -0.12; O -1.92 -2.35 1.02; Hf 2.78 0.58 1.59; Hf 1.10 0.51 -3.02; Hf -0.78 2.01 2.65; O 2.67 2.23 0.08; O -2.39 -0.44 -2.60; O -2.37 0.78 2.56"}, "cell 2": {"from_its_crystal_eV": 2.12, "charge_correction_in_that_eV": 0.1, "film's_bonds_changed": {"broken": {"Hf–O": 25}, "made": {"Hf–O": 31}}, "neighbours_Å": "O 2.22, O 2.60, Hf 2.60, Hf 2.78, Hf 2.96", "guest's_Bader_charge_e": -0.36, "cell's_moment_μB": 1.0, "guest's_Hirshfeld_moment_μB": 0.31, "highest_filled_level": {"over_the_film's_valence_edge_eV": 2.26, "share_on_the_guest": 0.4}, "lowest_empty_level": {"over_the_film's_valence_edge_eV": 3.05, "share_on_the_guest": 0.38}, "atoms_within_3.6_Å_of_the_guest_xyz": "O -1.86 0.72 -0.98; O 1.50 1.37 1.62; Hf 2.47 -0.37 0.73; Hf 0.01 0.20 2.77; O -1.74 1.23 1.83; Hf -0.21 -2.84 0.81; O -2.13 -2.14 0.10; O 1.84 -2.38 0.38; O -0.12 -2.76 -1.27; O 0.11 1.58 -2.84; O -0.82 -1.96 2.61; O 3.14 1.15 -0.62; Hf -3.04 -0.95 -1.30; O 1.83 -0.84 2.79; Hf 1.99 2.03 -2.10; O -0.41 -1.29 -3.27; Hf -2.96 1.93 0.40"}, "cell 3": {"from_its_crystal_eV": 2.84, "charge_correction_in_that_eV": 0.12, "film's_bonds_changed": {"broken": {"Hf–O": 1}, "made": {"Hf–O": 1}}, "neighbours_Å": "O 2.25, O 2.39, Hf 2.69, Hf 2.73", "guest's_Bader_charge_e": -0.41, "cell's_moment_μB": 1.0, "guest's_Hirshfeld_moment_μB": 0.27, "highest_filled_level": {"over_the_film's_valence_edge_eV": 2.6, "share_on_the_guest": 0.37}, "lowest_empty_level": {"over_the_film's_valence_edge_eV": 3.51, "share_on_the_guest": 0.35}, "atoms_within_3.6_Å_of_the_guest_xyz": "O -1.69 0.11 1.48; O -0.35 -2.36 -0.08; Hf 0.44 2.65 0.05; Hf 2.63 0.22 -0.67; O -0.47 -1.05 -2.49; O 1.33 1.68 -1.89; O -2.51 0.94 -1.04; Hf -2.16 -1.88 0.91; Hf 0.79 -2.49 -1.72; O 2.34 2.02 0.48; O 0.23 2.17 2.25; O 2.28 -2.30 -0.24; O 2.04 -0.77 -2.47; O -0.40 -2.28 2.35; Hf -0.78 0.59 3.16; Hf 0.44 0.62 -3.37; O 3.21 -0.12 1.31; O 1.11 -0.02 3.35"}, "cell 4": {"from_its_crystal_eV": 3.08, "charge_correction_in_that_eV": 0.11, "film's_bonds_changed": {"broken": {"Hf–O": 9}, "made": {"Hf–O": 16}}, "neighbours_Å": "O 2.47, O 2.48, Hf 2.64, Hf 2.86", "guest's_Bader_charge_e": -0.38, "cell's_moment_μB": 1.0, "guest's_Hirshfeld_moment_μB": 0.32, "highest_filled_level": {"over_the_film's_valence_edge_eV": 2.61, "share_on_the_guest": 0.41}, "lowest_empty_level": {"over_the_film's_valence_edge_eV": 3.51, "share_on_the_guest": 0.38}, "atoms_within_3.6_Å_of_the_guest_xyz": "O 1.95 1.43 -0.50; O -0.03 0.53 2.42; Hf 0.07 -1.33 -2.28; O -2.36 0.97 0.95; Hf 0.85 -1.55 2.25; O 2.32 -0.17 1.82; O 2.25 -0.70 -1.85; O -1.38 -2.53 -1.50; O -1.33 -0.02 -3.01; O 1.99 -2.48 0.88; Hf 3.18 -0.91 0.14; Hf -1.96 2.78 0.19; Hf -1.93 0.06 2.81; O -0.14 3.36 0.75"}}}, "0": {"mean_from_its_crystal_eV": {"r²SCAN": 1.49, "r²SCAN+rVV10": 1.32, "PBEsol": 1.49}, "mean_from_the_free_atom_eV": {"r²SCAN": -2.6, "r²SCAN+rVV10": -3.12, "PBEsol": -2.95, "HSE06": -1.54, "DD-PBE0": -1.58}, "r²SCAN_lowest_sites": {"cell 1": {"from_its_crystal_eV": 2.07, "film's_bonds_changed": "none", "neighbours_Å": "O 2.09, O 2.18, O 2.65, Hf 2.88", "guest's_Bader_charge_e": 0.04, "cell's_moment_μB": 0, "highest_filled_level": {"over_the_film's_valence_edge_eV": 1.55, "share_on_the_guest": 0.71}, "atoms_within_3.6_Å_of_the_guest_xyz": "O 0.23 -2.04 -0.36; O 0.99 1.48 1.26; O 0.09 1.58 -2.12; O -1.15 2.47 0.14; O 2.08 -1.39 1.12; Hf 0.14 -2.09 1.81; Hf -1.90 1.50 -1.56; Hf 0.88 2.73 -0.55; O -1.78 -2.32 0.70; O -2.98 0.30 -0.42; O 2.94 -0.16 -0.82; Hf 2.08 -1.96 -1.12; Hf -0.63 2.07 2.37; O 0.94 -1.35 -2.76; Hf 2.93 0.63 1.22; O -2.21 0.85 2.27; O -0.34 -0.60 3.34"}, "cell 2": {"from_its_crystal_eV": 1.17, "film's_bonds_changed": {"broken": {"Hf–O": 20}, "made": {"Hf–O": 24}}, "neighbours_Å": "O 2.04, O 2.05, Hf 3.04", "guest's_Bader_charge_e": -0.01, "cell's_moment_μB": 0, "highest_filled_level": {"over_the_film's_valence_edge_eV": 0.9, "share_on_the_guest": 0.6}, "atoms_within_3.6_Å_of_the_guest_xyz": "O 1.35 -1.50 0.30; O -1.65 1.12 -0.46; Hf 2.51 0.16 1.17; Hf -0.29 -2.60 1.28; O -1.89 -2.28 -0.05; O 0.25 1.75 -2.38; O 1.35 1.69 2.05; Hf -2.81 -0.66 -0.86; Hf -0.12 0.56 2.99; O -0.75 -1.61 -2.52; O -1.10 -1.40 2.67; O -1.74 1.61 2.36; O 2.98 1.89 0.18; O 1.75 -0.54 3.08"}, "cell 3": {"from_its_crystal_eV": 1.3, "film's_bonds_changed": "none", "neighbours_Å": "O 2.11, O 2.26, Hf 2.75", "guest's_Bader_charge_e": 0.06, "cell's_moment_μB": 0, "highest_filled_level": {"over_the_film's_valence_edge_eV": 1.67, "share_on_the_guest": 0.67}, "atoms_within_3.6_Å_of_the_guest_xyz": "O 0.98 0.73 -1.72; O -1.20 -0.93 1.67; O 1.26 -2.11 1.08; O -2.10 -0.75 -1.53; Hf -2.13 1.30 -1.14; Hf 1.35 2.53 -1.02; Hf -2.63 -1.59 0.36; O -0.68 2.80 -1.48; Hf -0.79 -2.07 -2.39; O -0.89 1.47 2.77; O -1.36 -2.95 -0.50; O -3.26 0.43 0.30; O 0.99 3.02 0.99; O 2.99 1.74 0.05"}, "cell 4": {"from_its_crystal_eV": 1.44, "film's_bonds_changed": {"broken": {"Hf–O": 9}, "made": {"Hf–O": 9}}, "neighbours_Å": "O 2.09, O 2.11, Hf 2.61", "guest's_Bader_charge_e": 0.06, "cell's_moment_μB": 0, "highest_filled_level": {"over_the_film's_valence_edge_eV": 1.71, "share_on_the_guest": 0.66}, "atoms_within_3.6_Å_of_the_guest_xyz": "O 0.92 1.38 1.26; O -0.85 -1.14 -1.55; Hf 1.54 0.67 -1.99; O -2.70 -0.14 0.07; O 0.81 2.43 -1.23; Hf -0.18 2.83 0.46; O -0.50 -2.72 1.18; O 1.82 -1.52 -1.96; O -1.47 -0.79 2.69; Hf -2.41 -1.85 1.13; O 1.74 -0.55 2.81; O -1.96 2.39 1.31; Hf 0.24 -1.93 2.93; Hf 0.19 -2.64 -2.36"}}}, "+1": {"mean_from_its_crystal_eV": {"r²SCAN": 1.8, "r²SCAN+rVV10": 1.62, "PBEsol": 1.92}, "mean_from_the_free_atom_eV": {"r²SCAN": -2.29, "r²SCAN+rVV10": -2.83, "PBEsol": -2.52, "HSE06": -1.55, "DD-PBE0": -1.57}, "r²SCAN_lowest_sites": {"cell 1": {"from_its_crystal_eV": 2.12, "charge_correction_in_that_eV": 0.06, "film's_bonds_changed": "none", "neighbours_Å": "O 2.17, O 2.27, O 2.27, O 2.30, O 2.51, Hf 2.57", "guest's_Bader_charge_e": 0.55, "cell's_moment_μB": 1.0, "guest's_Hirshfeld_moment_μB": 0.71, "highest_filled_level": {"over_the_film's_valence_edge_eV": 0.84, "share_on_the_guest": 0.49}, "lowest_empty_level": {"over_the_film's_valence_edge_eV": 2.47, "share_on_the_guest": 0.66}, "atoms_within_3.6_Å_of_the_guest_xyz": "O 1.06 -1.68 -0.88; O -1.31 1.02 1.55; O -1.07 -2.01 -0.06; O 1.67 1.49 0.51; O -2.20 0.57 -1.07; Hf 1.08 -1.93 1.31; O -0.35 2.71 -0.52; O 0.49 -0.42 2.79; Hf 0.23 2.35 1.74; Hf -1.12 1.76 -2.22; O 2.96 -1.14 0.51; O 0.88 1.75 -2.69; Hf -3.33 0.25 0.71; O -2.47 -1.36 2.05; Hf -2.56 -1.39 -2.06"}, "cell 2": {"from_its_crystal_eV": 1.73, "charge_correction_in_that_eV": -0.01, "film's_bonds_changed": {"broken": {"Hf–O": 25}, "made": {"Hf–O": 30}}, "neighbours_Å": "O 2.07, O 2.11, O 2.52", "guest's_Bader_charge_e": 0.5, "cell's_moment_μB": 1.0, "guest's_Hirshfeld_moment_μB": 0.7, "highest_filled_level": {"over_the_film's_valence_edge_eV": 0.48, "share_on_the_guest": 0.5}, "lowest_empty_level": {"over_the_film's_valence_edge_eV": 1.79, "share_on_the_guest": 0.66}, "atoms_within_3.6_Å_of_the_guest_xyz": "O -1.70 1.09 -0.45; O 1.48 -1.36 0.67; O -0.20 -2.37 -0.82; O -2.10 -1.74 0.67; O -0.26 -0.67 -2.76; Hf -0.24 -2.52 1.34; O 1.32 1.68 1.96; Hf 2.63 0.17 1.30; O 0.22 2.12 -2.30; Hf -3.00 -0.58 -0.78; O -1.65 1.58 2.37; Hf 0.08 0.61 3.42; O -0.73 -1.51 3.11; O 3.14 1.68 -0.03"}, "cell 3": {"from_its_crystal_eV": 1.5, "charge_correction_in_that_eV": 0.06, "film's_bonds_changed": "none", "neighbours_Å": "O 2.15, O 2.20, O 2.25, O 2.52", "guest's_Bader_charge_e": 0.54, "cell's_moment_μB": 1.0, "guest's_Hirshfeld_moment_μB": 0.74, "highest_filled_level": {"over_the_film's_valence_edge_eV": 0.81, "share_on_the_guest": 0.54}, "lowest_empty_level": {"over_the_film's_valence_edge_eV": 2.45, "share_on_the_guest": 0.67}, "atoms_within_3.6_Å_of_the_guest_xyz": "O 0.99 0.85 -1.71; O -1.67 -0.47 -1.36; O -1.24 -0.83 1.67; O 1.22 -1.95 1.04; Hf -2.26 1.55 -1.17; Hf -2.67 -1.50 0.37; Hf 1.33 2.68 -1.07; O -1.40 -2.84 -0.54; Hf -0.78 -1.98 -2.44; O -0.93 1.57 2.74; O -0.72 2.90 -1.50; O 0.92 3.08 0.94; O -3.34 0.49 0.19; O 2.95 1.89 0.03; Hf 0.44 -1.88 3.02; O 1.61 1.04 3.04"}, "cell 4": {"from_its_crystal_eV": 1.85, "charge_correction_in_that_eV": 0.07, "film's_bonds_changed": "none", "neighbours_Å": "O 2.21, O 2.21, O 2.25, O 2.47, O 2.57, Hf 2.78", "guest's_Bader_charge_e": 0.54, "cell's_moment_μB": 1.0, "guest's_Hirshfeld_moment_μB": 0.73, "highest_filled_level": {"over_the_film's_valence_edge_eV": 0.75, "share_on_the_guest": 0.5}, "lowest_empty_level": {"over_the_film's_valence_edge_eV": 2.43, "share_on_the_guest": 0.67}, "atoms_within_3.6_Å_of_the_guest_xyz": "O -0.53 -0.68 -2.04; O 2.11 0.62 -0.30; O -0.09 -0.02 2.25; O -0.94 -2.24 0.43; O -2.35 0.23 1.00; Hf -1.91 2.02 0.15; Hf 0.26 -2.43 -1.34; O -0.10 2.69 0.70; Hf 0.56 -2.16 1.99; O 2.21 -0.91 1.90; O 2.13 -1.32 -1.89; O 1.65 -2.71 0.22; O -1.87 1.85 -1.88; Hf 1.96 2.65 0.18; Hf 3.09 -1.23 0.15; Hf -1.94 -0.47 2.99"}}}, "+2": {"mean_from_its_crystal_eV": {"r²SCAN": 2.38, "r²SCAN+rVV10": 2.18, "PBEsol": 2.18}, "mean_from_the_free_atom_eV": {"r²SCAN": -1.71, "r²SCAN+rVV10": -2.26, "PBEsol": -2.27, "HSE06": -1.13, "DD-PBE0": -1.13}, "r²SCAN_lowest_sites": {"cell 1": {"from_its_crystal_eV": 3.08, "charge_correction_in_that_eV": 0.31, "film's_bonds_changed": {"broken": {"Hf–O": 1}}, "neighbours_Å": "O 2.01, O 2.06, O 2.11, O 2.14, Hf 2.56, O 2.63", "guest's_Bader_charge_e": 0.82, "cell's_moment_μB": 0, "lowest_empty_level": {"over_the_film's_valence_edge_eV": 1.75, "share_on_the_guest": 0.5}, "atoms_within_3.6_Å_of_the_guest_xyz": "O 1.05 -1.47 -0.88; O -1.16 -1.68 -0.28; O -1.22 1.06 1.36; O 1.53 1.45 0.37; Hf 1.19 -1.82 1.35; O -2.25 0.74 -1.15; O 0.53 -0.30 2.76; O -0.34 2.88 -0.59; Hf 0.24 2.52 1.64; Hf -1.13 1.92 -2.28; O 3.01 -1.01 0.45; O -2.44 -1.21 1.95; Hf -3.35 0.39 0.62; O 0.87 1.89 -2.76; Hf -0.20 -3.29 -1.31; Hf -2.56 -1.24 -2.13; Hf -1.48 -0.05 3.26"}, "cell 2": {"charge_correction_in_that_eV": 0.27, "film's_bonds_changed": {"broken": {"Hf–O": 11}, "made": {"Hf–O": 15}}, "neighbours_Å": "O 2.01, O 2.01, O 2.02, O 2.06", "guest's_Bader_charge_e": 0.86, "cell's_moment_μB": 0, "highest_filled_level": {"over_the_film's_valence_edge_eV": -0.09, "share_on_the_guest": 0.51}, "lowest_empty_level": {"over_the_film's_valence_edge_eV": 2.35, "share_on_the_guest": 0.52}}, "cell 3": {"from_its_crystal_eV": 2.42, "charge_correction_in_that_eV": 0.32, "film's_bonds_changed": "none", "neighbours_Å": "O 1.96, O 1.98, O 2.02, O 2.11", "guest's_Bader_charge_e": 0.83, "cell's_moment_μB": 0, "lowest_empty_level": {"over_the_film's_valence_edge_eV": 2.32, "share_on_the_guest": 0.51}, "atoms_within_3.6_Å_of_the_guest_xyz": "O -0.52 0.52 -1.81; O 1.63 0.98 -0.57; O 0.95 -0.36 1.75; O -1.85 -0.51 0.88; Hf 0.24 2.55 -1.47; Hf 2.00 1.63 1.49; Hf -0.78 -1.07 2.72; O 1.07 -2.30 -1.81; O 0.61 3.06 0.53; Hf 0.47 -0.78 -3.09; Hf -3.04 1.26 0.42; O -1.09 -2.76 1.59; O -1.97 2.55 -1.00; O -3.16 0.12 -1.37; Hf -2.50 -2.42 0.03; O -1.98 2.38 1.76"}, "cell 4": {"from_its_crystal_eV": 1.57, "charge_correction_in_that_eV": 0.05, "film's_bonds_changed": {"broken": {"Hf–O": 18}, "made": {"Hf–O": 23}}, "neighbours_Å": "O 1.93, O 2.02, O 2.02, O 2.11, O 2.62", "guest's_Bader_charge_e": 0.91, "cell's_moment_μB": 0, "highest_filled_level": {"over_the_film's_valence_edge_eV": 0.71, "share_on_the_guest": 0.65}, "lowest_empty_level": {"over_the_film's_valence_edge_eV": 2.88, "share_on_the_guest": 0.52}, "atoms_within_3.6_Å_of_the_guest_xyz": "O -0.25 1.70 -0.88; O 0.67 -1.68 0.90; O 1.75 0.17 -1.00; O -1.69 0.72 1.04; O 0.85 1.62 1.87; O -2.13 0.28 -2.00; Hf 2.44 -1.72 -0.16; Hf -3.00 -0.26 -0.11; Hf -0.96 2.71 1.05; Hf 1.61 2.26 -1.34; O -1.86 -2.11 1.80; O 1.57 -2.13 -2.04; O 3.14 -0.58 1.58; O -2.66 -2.23 -0.80"}}}}, "doubts": ["Some of these results are doubtful; see the notes after them."], "notes_on_the_results": {"doubts": ["At charge −1 in cell 2, the charge may only just stay at the guest, as it didn't in the search's first look, which can have been at another site.", "At charge −1 in cell 2, the film ends 0.33 eV lower in r²SCAN once the guest is taken out again, and that gain isn't counted.", "At charge −1 in cell 3, the film ends 0.08 eV lower in r²SCAN once the guest is taken out again, and that gain isn't counted.", "At charge 0 in cell 2, the film ends 0.15 eV lower in r²SCAN once the guest is taken out again, and that gain isn't counted.", "At charge +1 in cell 2, the film ends 0.33 eV lower in r²SCAN once the guest is taken out again, and that gain isn't counted.", "At charge +2 in cell 2, the film ends 0.45 eV lower in r²SCAN once the guest is taken out again, and that gain isn't counted.", "At charge +2 in cell 4, the film ends 0.17 eV lower in r²SCAN once the guest is taken out again, and that gain isn't counted."]}, "run_times": ["the guest's starting places, by geometry alone, 4 runs: 5 to 12 s each on 4 vCPUs (AMD EPYC 9755).", "relaxations with a learned potential, and not DFT, 32 runs (109 atoms): 3 to 23 s each on one shared H100.", "relaxations at each charge, in r²SCAN at the searches' cutoff, in our DFT code, 4 runs (109 atoms): 123 to 149 s each on one H100.", "relaxations at each charge, in r²SCAN at the searches' cutoff, in our DFT code, 18 runs (109 atoms): 469 to 1,694 s each on 4 vCPUs (AMD EPYC 9755).", "single points in r²SCAN, then r²SCAN+rVV10, then PBEsol, with the search for lower states, in our DFT code, 20 runs (108 to 109 atoms): 116 to 957 s each on 8 vCPUs (AMD EPYC, AMD EPYC 9755).", "single points in HSE06, then DD-PBE0, with the search for lower states, in our DFT code, 4 runs (108 atoms): 16 to 25 s each on one H200.", "relaxations of the film with the guest taken out, in r²SCAN at the searches' cutoff, in our DFT code, 10 runs (108 atoms): 102 to 1,189 s each on 4 vCPUs (AMD EPYC 9755).", "single points in HSE06, then DD-PBE0, with the search for lower states, in our DFT code, 16 runs (109 atoms): 31 to 59 s each on one H100.", "single points in r²SCAN, with the search for lower states, in our DFT code, 9 runs (108 atoms): 112 to 562 s each on 8 vCPUs (AMD EPYC 9755).", "the free atom in r²SCAN, in our DFT code (1 atoms): 465 s on 8 vCPUs (AMD EPYC).", "the free atom in r²SCAN+rVV10, in our DFT code (1 atoms): 400 s on 8 vCPUs (AMD EPYC).", "the free atom in PBEsol, in our DFT code (1 atoms): 123 s on 8 vCPUs (AMD EPYC).", "the free atom in HSE06, in our DFT code (1 atoms): 120 s on 8 vCPUs (AMD EPYC).", "the free atom in DD-PBE0, in our DFT code (1 atoms): 95 s on 8 vCPUs (AMD EPYC 9755).", "the guest's own crystal, relaxed in r²SCAN, in our DFT code (1 atoms): 10 s on 8 vCPUs (AMD EPYC).", "the guest's own crystal, relaxed in r²SCAN+rVV10, in our DFT code (1 atoms): 13 s on 8 vCPUs (AMD EPYC).", "the guest's own crystal, relaxed in PBEsol, in our DFT code (1 atoms): 11 s on 8 vCPUs (AMD EPYC)."]}